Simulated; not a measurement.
{"formula": "Pd3AuP8", "space_group": "R-3", "property": "Mössbauer parameters", "of": {"nucleus": "197Au"}, "method": {"name": "r²SCAN", "program": "dft", "known_error": "Those of linear gold(I) were 11 to 38% too small, and those of square-planar gold(III) up to 1.9 mm/s off, most of all where the measured one is near zero."}, "notes": ["Spin–orbit coupling is left out, which can move the gradients at and beside Au. In our tests it moved some heavy elements' by next to nothing, and Bi's in Bi₂Se₃ by over half.", "The line was fitted to shifts from −1.47 to +2.45 mm/s, so one outside that range may be further off."], "values": {"sites": {"Au": {"isomer_shift_mm_per_s": null, "quadrupole_splitting_mm_per_s": -0.1, "Vzz_1e21_V_per_m2": -0.95, "asymmetry": 0, "Vzz_axis": "along c"}}}, "structure": {"cell": {"a": 8.189, "c": 10.062}, "sites": [["Pd", "9d", 0.5, 0, 0.5], ["Au", "3b", 0, 0, 0.5], ["P", "6c", 0, 0, 0.1089], ["P", "18f", 0.0205, 0.2657, 0.3671]], "relaxed_in": "r²SCAN", "starting_structure": "a guess, made by putting other elements into another crystal's structure, and relaxing or resizing it with learned potentials"}, "ground_state": {"method": "r²SCAN", "program": "dft", "energy_above_hull_meV_per_atom": 93, "magnetic_order": "none"}, "notes_on_the_results": {"notes": ["The parameters are for atoms at rest. Velocities are for the γ ray of 77.3 keV. The splitting has the sign of eQVzz, for the ground level's tabulated quadrupole moment Q of +547 mb (Stone, IAEA, INDC(NDS)-0833, 2021).", "At Au the isomer shift comes out as +3.29 mm/s.", "By Löwdin's projections in the DFT code, Au's d orbitals hold 9.32 electrons, and dxy + dx²−y² − (dxz + dyz)/2 − dz² is −0.04, with z along the axis of Vzz. These counts move charge from anions to cations, so they compare only between sites with like neighbours, and to about 0.03 electron. A positive imbalance makes Vzz more positive, but uneven p orbitals, which aren't counted, often outweigh it.", "The isomer shift is against a source in Pt, from the density at the nucleus by a straight line that is fitted to the measured shifts of 12 sites. It misses those by nearly a fifth of their range, so the shift isn't given as a value."]}, "run_times": {"this_property": ["r²SCAN single point with electric field gradients (12 atoms, 1,024 k-points): 1.9 min on 4 vCPUs (Intel Xeon).", "r²SCAN single point with electric field gradients on a coarser k-mesh as a check (12 atoms, 432 k-points): 46 s on 4 vCPUs (Intel Xeon).", "r²SCAN single point (12 atoms, 432 k-points): 9 s on 16 vCPUs (AMD EPYC).", "Together these used 13 vCPU-minutes."]}}